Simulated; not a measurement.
{"formula": "CrO2", "space_group": "Pnma", "property": "magnetocrystalline anisotropy and orbital moments", "method": {"name": "r²SCAN with spin–orbit coupling, by second variation with a local stand-in for r²SCAN's exchange–correlation kernel in the spins' response", "program": "dft", "known_error": "On 20 ferromagnetic metals in our tests, given their measured structures and orders, it had the measured easy direction for 15 and the anisotropy constant within a factor of two for 10, but another order can reverse its sign."}, "notes": ["The finest k-mesh has 2,560 points, with 78 empty bands and a smearing of 0.1 eV.", "An element's sites are numbered as they come in the structure.", "The remaining notes are on the crystal's structure and ground state.", "r²SCAN+U can choose the wrong magnetic order, or give one to a crystal that really has none."], "caution": "The crystal's structure or ground state is in some doubt; see the notes after the results.", "values": {"anisotropy_constant_MJ_per_m3": null}, "structure": {"cell": {"a": 9.192, "b": 2.928, "c": 4.641}, "sites": [["Cr", "4c", 0.1384, 0.25, -0.0121], ["O", "4c", 0.2786, 0.25, 0.6996], ["O", "4c", 0.4612, 0.25, 0.3043]], "relaxed_in": "r²SCAN+U (U = 1 eV on Cr)", "starting_structure": "a calculated one from the Materials Project"}, "ground_state": {"method": "r²SCAN+U", "program": "dft", "energy_above_hull_meV_per_atom": 76, "magnetic_order": "ferromagnetic"}, "notes_on_the_results": {"notes": ["None of the figures below is given as a value, since it is an oxide or a halide that comes out as a metal, which is often false and then spoils the anisotropy.", "Spin–orbit coupling is added to the collinear state by second variation. In r²SCAN the spin moments within atomic spheres are Cr 1.81, O1 −0.15, O2 −0.07 μB. This calculation leaves out the U, so its moments and gap differ from the ground state's. The net spin moment gives μ₀M = 0.75 T.", "The easiest direction comes out as b. Spins along a cost 0.0247 meV per magnetic atom more, and along c, the hardest, 0.0486. The barrier between the first two is K = 0.127 MJ/m³, to within about 0.005 from the k-points and their smearing.", "Orbital moments within atomic spheres, in second variation, with the spins along b and then along a, and positive where parallel to the atom's spin: Cr −0.030 and −0.029 μB.", "The remaining notes are on the crystal's structure and ground state.", "The crystal lies 76 meV per atom above another structure of this formula, one from the Materials Project in space group P4_2/mnm.", "The crystal comes out as a metal with its U, which suits insulators: a U favours moments, and an order of charges or orbitals that would open a gap can be missed."]}, "run_times": {"this_property": ["r²SCAN single point with force-theorem magnetic anisotropy, 2 runs (12 atoms, 320 k-points, spin-polarised): 34 s and 90 s (2,560-point k-mesh for the non-self-consistent bands) on 16 vCPUs (AMD EPYC).", "pymatgen, Ewald sums of magnetic dipoles: 1 s on 4 vCPUs (Intel Xeon).", "Together these used 33 vCPU-minutes."]}}